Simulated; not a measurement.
{"formula": "Ta5Si3", "space_group": "I4/mcm", "property": "lattice thermal conductivity", "of": {"temperature_K": 600}, "method": {"name": "the phonons' Boltzmann equation with three-phonon, four-phonon and isotope scattering but none by electrons, and wave-like tunnelling between branches, on forces from r²SCAN", "program": "The DFT code, phono3py 4.13 and FourPhonon 1.3, with our own scripts for the force constants", "known_error": "In our test on six metals, against the lattice's part in published calculations that have the electrons' scattering, three came within 15% and three were about 2 to 4 times too high, and four carbides and nitrides that we checked for their high values were 4 to 9 times too high."}, "notes": ["The conductivity is a mean over directions, for the perfect lattice as it is at 0 K, whether or not that survives to this temperature.", "The force constants were fitted to the forces in 68 randomly displaced supercells, without the long-range forces of Born charges, which need a gap.", "In r²SCAN the crystal has no gap, or one of under 0.1 eV. Heat that electrons carry, which is most of a good metal's, is left out, and so is their scattering of phonons. In our test, InAs, InSb and black phosphorus, whose calculated gaps are under 0.1 eV, came within 13% of their measured conductivities. Cu, TiC and θ-TaN came within 15% of the lattice's part in published calculations that have that scattering, but W was 4 times as high. Al was about 2 to 3.5 times as high as published even without it.", "The strongest bonds set the cubic forces' share, which says little of a loosely held atom.", "The carriers' medians are weighted by the heat that each mode carries, and that of the free path needn't be the product of the other two. These medians follow whichever modes still carry the heat, so more scattering can raise them.", "Branches are counted from the lowest at each wavevector.", "The phonons' mesh has 490 wavevectors, and a listed mode's share of the heat is that of all its equivalent wavevectors together. The modes nearest Γ also stand for the longer waves that the mesh misses, so their shares, and those of the lowest frequencies, depend on the mesh. The four-phonon rates are sampled at random, so the lifetime and share of a mode that is scattered mostly that way can be far off.", "Tunnelling between branches is in the conductivity, and is left out of the shares of the heat and of the medians. Tunnelling isn't calculated again for any figure in grains, with one isotope or without four-phonon scattering.", "The grains' walls are taken to scatter every phonon.", "The heat capacity and the diffusivity too are the vibrations' alone.", "The supercells' electrons are smeared by 0.2 eV, which weakens any anomaly that comes from the Fermi surface.", "Wavevectors q are in the reciprocal axes of the conventional cell.", "The values leave out spin–orbit coupling."], "caution": "Some of these results are doubtful; see the notes after them.", "values": {"conductivity_W_per_m_K": 15, "conductivity_by_axis_W_per_m_K": {"a": 16, "b": 16, "c": 14}, "isotopically_pure_conductivity_W_per_m_K": 15, "conductivity_in_100_nm_grains_W_per_m_K": 8.4, "lattice_thermal_diffusivity_mm2_per_s": 6.0, "isochoric_heat_capacity_MJ_per_m3_K": 2.54, "heat_carriers": {"median_free_path_nm": 74, "median_speed_km_per_s": 2.7, "median_lifetime_ps": 35, "percent_of_heat_capacity_that_carries_half_the_heat": 2.1}, "frequency_below_which_heat_is_carried_cm-1": {"50%": 87, "90%": 135}, "percent_of_heat_by_frequency_cm-1": {"0 to 60": 23, "60 to 80": 14, "80 to 100": 31, "100 to 120": 18, "120 to 140": 5, "140 to 160": 5, "over 160": 4}, "percent_of_heat_by_branch": {"1": 17, "2": 18, "3": 28, "4": 14, "5": 3, "6": 2, "7 to 48": 18}, "modes_that_carry_the_most_heat": [{"branch": 3, "at": "q = (1/7, 0, 1/5)", "equivalent_wavevectors": 8, "frequency_cm-1": 52, "speed_km_per_s": 5.3, "lifetime_ps": 32, "percent_of_heat": 2.7}, {"branch": 3, "at": "q = (2/7, 1/7, 1/5)", "equivalent_wavevectors": 16, "frequency_cm-1": 90, "speed_km_per_s": 4.1, "lifetime_ps": 37, "percent_of_heat": 2.6}, {"branch": 3, "at": "q = (1/7, 0, 0)", "equivalent_wavevectors": 4, "frequency_cm-1": 42, "speed_km_per_s": 5.5, "lifetime_ps": 45, "percent_of_heat": 2.6}, {"branch": 4, "at": "q = (2/7, 1/7, 2/5)", "equivalent_wavevectors": 16, "frequency_cm-1": 99, "speed_km_per_s": 3.4, "lifetime_ps": 50, "percent_of_heat": 2.4}, {"branch": 3, "at": "q = (2/7, 1/7, 0)", "equivalent_wavevectors": 8, "frequency_cm-1": 86, "speed_km_per_s": 4.3, "lifetime_ps": 58, "percent_of_heat": 2.3}, {"branch": 3, "at": "q = (1/7, 1/7, 2/5)", "equivalent_wavevectors": 8, "frequency_cm-1": 81, "speed_km_per_s": 4.4, "lifetime_ps": 51, "percent_of_heat": 2.1}, {"branch": 3, "at": "q = (1/7, 1/7, 0)", "equivalent_wavevectors": 4, "frequency_cm-1": 57, "speed_km_per_s": 5.1, "lifetime_ps": 48, "percent_of_heat": 1.9}, {"branch": 3, "at": "q = (1/7, 0, 2/5)", "equivalent_wavevectors": 8, "frequency_cm-1": 72, "speed_km_per_s": 4.7, "lifetime_ps": 39, "percent_of_heat": 1.9}], "heat_capacity_weighted_anharmonic_linewidth_percent_of_frequency": 0.68, "cubic_forces_at_classical_thermal_displacements_percent_of_harmonic": 15, "four_phonon_percent_of_heat_carrying_phonons_scattering": 17, "tunnelling_percent_of_conductivity": 1}, "structure": {"cell": {"a": 6.526, "c": 11.865}, "sites": [["Ta", "4c", 0, 0, 0], ["Ta", "16l", 0.1651, 0.6651, 0.1499], ["Si", "4a", 0, 0, 0.25], ["Si", "8h", 0.3703, 0.8703, 0]], "relaxed_in": "r²SCAN", "starting_structure": "a measured one from the Crystallography Open Database"}, "ground_state": {"method": "r²SCAN", "program": "dft", "energy_above_hull_meV_per_atom": 0, "magnetic_order": "none"}, "notes_on_the_results": {"notes": ["Its phonons live so long that scattering by electrons, which is left out, may well dominate. So the conductivity may be several times too high, and fall too fast with temperature.", "The conductivity would be 28% higher without four-phonon scattering, and 1% lower in the relaxation-time approximation.", "Our own correction for the longest sound waves, which phono3py's mesh samples poorly, gives 7% of the conductivity.", "A separate calculation of its harmonic spectrum, by frozen waves, found no imaginary mode at its own wavevectors.", "The remaining notes are on the crystal's structure and ground state.", "Learned potentials relaxed some other structures of this formula and put them higher, and DFT didn't calculate them, so one may still be lower."]}, "run_times": {"this_property": ["Drawing of randomly displaced supercells: 2 s on 4 vCPUs (AMD EPYC).", "r²SCAN single point, 72 runs: from 15 s (48 atoms, 24 k-points) to 6.1 min (80 atoms, 60 k-points) on 16 vCPUs, summing to 72 min.", "phono3py and FourPhonon, phonon Boltzmann transport with three-phonon scattering and randomly sampled four-phonon processes, after a fit of force constants to given forces (16 atoms, 490 three-phonon q-points): 3.2 min on 16 vCPUs (Intel Xeon).", "Together these used 20 vCPU-hours."]}}